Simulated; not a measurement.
{"formula": "ZnTaO3", "space_group": "P-1", "property": "pair of antisites", "of": {"defect": "Ta and Zn on each other's sites", "charge": 0}, "method": {"name": "r²SCAN supercell, relaxed in a fixed cell", "program": "dft", "known_error": "It wasn't checked against measurement; in our tests larger cells changed it by up to 0.52 eV, and may change it by more where the two atoms aren't neighbours or leave their sites."}, "notes": ["Only the neutral defect was calculated, though in a crystal with a gap a charged one may cost less.", "The values leave out spin–orbit coupling.", "The remaining notes are on the crystal's structure and ground state.", "The gap of an oxide of Zn, Cd, In or tetravalent Sn in r²SCAN is often half the real one."], "values": {"energy_to_exchange_two_nearby_atoms_eV": null}, "structure": {"cell": {"a": 3.841, "b": 3.895, "c": 9.362, "alpha": 89.49, "beta": 78.11, "gamma": 87.16}, "sites": [["Zn", "2i", 0.223, 0.2854, 0.0046], ["Ta", "2i", 0.3246, 0.9655, 0.3519], ["O", "2i", 0.2027, 0.0055, 0.5926], ["O", "2i", 0.3285, 0.4876, 0.3537], ["O", "2i", 0.4244, 0.9919, 0.1449]], "relaxed_in": "r²SCAN", "starting_structure": "a calculated one from the Alexandria database"}, "ground_state": {"method": "r²SCAN", "program": "dft", "energy_above_hull_meV_per_atom": 122, "magnetic_order": "none"}, "notes_on_the_results": {"notes": ["Its energy isn't settled. Of the 25 atoms over 5.0 Å away, it moves 6 by more than the 0.5 Å that is allowed. The largest such move is Zn's 1.10 Å, so the supercell may be too small for it, or the crystal unstable. The crystal itself has a lower form, into which the defect lets it relax. With both atoms back on their own sites, the supercell of 80 atoms relaxes to 9 meV per atom under the crystal, or 0.73 eV in all. There Zn has moved furthest, by 1.06 Å, and to within 0.1 Å the space group is P-1. In a supercell of 80 atoms that repeats every 10.8 Å, the calculation gave 3.09 eV for the exchange of Ta–Zn (3.55 Å). The swap is set against the supercell relaxed without it, which lies 0.73 eV under the undistorted crystal. A lone swap's energy in this crystal may be very different, so nothing here counts as a value. A learned potential (PET-OMat) finds the crystal itself ready to distort, as DFT does, so DFT started from the undistorted crystal. Other minima weren't looked for, and one may be lower."]}, "run_times": {"this_property": ["The learned potential PET-OMat, relaxations of a supercell with an antisite pair (80 atoms, 1 defect position): 2.0 min on 16 vCPUs (AMD EPYC).", "r²SCAN relaxation in a fixed cell (80 atoms, 8 k-points, 23 steps): 12 s on one H100 GPU.", "r²SCAN relaxation in a fixed cell (80 atoms, 8 k-points, 7 steps): 29 s on 16 vCPUs (AMD EPYC).", "r²SCAN single point, 2 runs (80 atoms): 63 s (3×3×3 k-mesh) and 3.0 min (8 k-points, spin-polarised) on 16 vCPUs (Intel Xeon).", "r²SCAN single point (80 atoms, 8 k-points, spin-polarised): 5 s on one H100 GPU.", "r²SCAN single point, 3 runs: from 5 s (10 atoms, 64 k-points) to 2.5 min (80 atoms, 3×3×3 k-mesh) on 4 vCPUs, summing to 2.9 min.", "Together these used 2.0 vCPU-hours and 17 s of an H100.", "Its runs, timed or not, include those on the perfect crystal."]}}